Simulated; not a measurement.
{"formula": "La2MgNbO6", "space_group": "P2_1/c", "property": "Bader charges", "method": {"name": "r²SCAN, with Bader's analysis of the density", "program": "our DFT code", "known_error": "In our tests on over 100 crystals, our DFT code's and VASP's mean charges of an element differed by 0.01 e in the median, and by about 0.3 e at most, in perchlorates, where our DFT code's match a calculation with all the electrons."}, "notes": ["A Bader charge is not an oxidation state: in a salt it's usually smaller, and in an alloy it also counts how the atoms share the space.", "Our own script averages the atoms' charges, and gives any maximum of the density on a bond between two like atoms of a non-metal or metalloid to those atoms.", "The remaining notes are on the crystal's structure and ground state.", "r²SCAN can choose the wrong magnetic order, or give one to a crystal that really has none."], "caution": "The crystal's structure or ground state is in some doubt; see the notes after the results.", "structure": {"cell": {"a": 5.682, "b": 5.663, "c": 9.807, "beta": 125.52}, "sites": [["La", "4e", 0.2433, 0.0525, 0.7513], ["Mg", "2a", 0, 0, 0], ["Nb", "2d", 0.5, 0, 0.5], ["O", "4e", 0.1639, 0.1981, 0.4587], ["O", "4e", 0.2418, 0.7093, 0.4478], ["O", "4e", 0.3405, 0.0119, 0.2517]], "relaxed_in": "r²SCAN", "starting_structure": "a calculated one from the Materials Project"}, "values": {"mean_charges_e": {"La": 2.11, "Mg": 1.76, "Nb": 2.47, "O": -1.41}, "mean_basin_volumes_Å3": {"La": 17.8, "Mg": 4.5, "Nb": 9.8, "O": 13.1}}, "ground_state": {"method": "r²SCAN", "program": "our DFT code", "energy_above_hull_meV_per_atom": 32, "magnetic_order": "ferromagnetic", "kind_of_order_is_decided_in_this_method": false}, "notes_on_the_results": {"notes": ["The remaining notes are on the crystal's structure and ground state.", "The magnetic order is undecided, since the lowest states are too close to rank with confidence.", "The gap depends on the order: in r²SCAN and on the same k-points, another state, with opposed spins and no net moment, has a gap that is 0.09 eV wider.", "Without a U, the gap in r²SCAN of a compound with moments on an open d shell can be several times too narrow."]}, "run_times": {"this_property": ["Our DFT code, r²SCAN single point with Bader charges (20 atoms, 160 k-points, spin-polarised): 37 s on 16 vCPUs (AMD EPYC)."]}}